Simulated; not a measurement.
{"property": "migration barrier, by several methods", "host": "AlN", "host_structure": "wurtzite", "defect": "interstitial C", "charge": 2, "unpaired_electrons": 0, "definition": "The highest point of the lowest path that was found on which the guest can travel without end in at least one direction, counted from the defect's lowest form (a form is a relaxed local minimum), at a fixed charge and spin. As for diffusion in equilibrium, the path needn't pass through that form, though a guest that starts there has to get out of it first. The guest may take a host atom's site while that atom stays beside it (within 3.3 Å for the lowest form, unless the path has a lower one, and about 4.7 Å on the way, or 0.3 Å more in the larger cell). It leaves out the energy to form the defect, and any trapping at others. That path is r²SCAN's, for travel within the (0 0 1) plane. A rough first look in r²SCAN tried the charges +4, +2, 0 and −2. This one was taken as the lowest of those over part of the gap. It needn't be the stable one at a given Fermi level.", "in_every_method": "The structures are r²SCAN's, in fixed supercells on the host's r²SCAN lattice, and the other methods' values are at those. A method shares the doubts of those that it builds on. There is no zero-point, thermal or spin–orbit term, and the two functionals have no added dispersion term. The values are for supercells with no spin polarisation, and a state with opposite moments on two parts of the defect can be lower. A charged cell has a uniform background, and no correction, which would nearly cancel in a barrier.", "check_against_measurements": "Only the two functionals were set against measurements of anything like this defect. The search can miss a lower form or path, which no later method would mend, and a measured barrier can include trapping or be along a harder direction.", "methods": [{"method": "r²SCAN", "program": "dft", "how": "Plane-wave PAW DFT, on the host's r²SCAN lattice, with the supercell fixed and all atoms free. Forms were relaxed from many starts and joined by climbing-image elastic bands, in r²SCAN at 420 eV, in 96 sites with one mean-value k-point. The search then went on from its low forms and hops in 300 sites with the Γ point. In all it took 195 relaxations and 130 bands in r²SCAN. r²SCAN's barrier is from single points on the deciding structures, at 520 eV with one mean-value k-point. Those runs were made earlier, and aren't among the times below.", "known_error": "It missed 10 loosely measured barriers of interstitials, most in nitrides, by 0.43 eV on average (at worst 1.15 too low).", "barrier_eV": 1.42}, {"method": "HSE06", "program": "dft", "how": "r²SCAN's value, plus the change from r²SCAN to HSE06 in self-consistent single points, in 96 sites at 520 eV with one mean-value k-point.", "known_error": "With its own structures it did about as well as r²SCAN on those.", "barrier_eV": 1.39}, {"method": "RPA+ on r²SCAN's orbitals", "program": "dft", "how": "r²SCAN's value, plus the change from r²SCAN to exact exchange with random-phase correlation and a local short-range correction, evaluated once on r²SCAN's orbitals. That is for the whole cell of 96 sites at 500 eV, without the cores' correlation, at the one k-point (½, ½, 0).", "known_error": "It wasn't checked on this sort of defect, and was no nearer than r²SCAN to other guests' measured barriers. Another k-point moved its change by up to 0.24 eV in a test with a small gap, and by 0.03 or less in four others.", "barrier_eV": 1.44, "each_run_with_its_scf": ["8.0 minutes on 32 vCPUs, with 17 GiB", "8.8 minutes on 32 vCPUs, with 17 GiB"]}, {"method": "RPA+ on HSE06's orbitals", "program": "dft", "how": "HSE06's value, plus the change from HSE06 to exact exchange with random-phase correlation and a local short-range correction, evaluated once on HSE06's orbitals. That is for the whole cell of 96 sites at 500 eV, without the cores' correlation, at the one k-point (½, ½, 0).", "known_error": "It wasn't checked on this sort of defect, and was no nearer than r²SCAN to other guests' measured barriers. Other k-points moved its change by up to 0.05 eV in five hops in Si and Ge.", "barrier_eV": 1.46, "each_run_with_its_scf": ["9.1 minutes on 32 vCPUs, with 24 GiB", "8.6 minutes on 32 vCPUs, with 24 GiB"]}, {"method": "CCSD(T) embedded in RPA+", "program": "dft", "how": "The value in RPA+ on HSE06's orbitals, plus the change when coupled cluster with singles, doubles and perturbative triples replaces it for 58 electrons on and around 1 C, 7 N and 7 Al, in the same cell and at the same k-point. It keeps about 8 to 11 virtual natural orbitals for each occupied one, with an MP2 correction for more. The rest of the crystal stays in RPA+.", "known_error": "It wasn't checked on this sort of defect, and was no nearer than r²SCAN to other guests' measured barriers. A larger region or more virtual orbitals moved it by up to 0.03 eV in five simple closed-shell hops.", "barrier_eV": 1.43, "each_run_with_its_scf_and_rpa": ["31.5 minutes on 32 vCPUs, with 40 GiB", "28.4 minutes on 32 vCPUs, with 40 GiB"]}], "warnings_in_those_runs": {"correlation_precision": "With these settings, the correlated method runs partly below double precision."}, "structures": {"about": "r²SCAN's places in the smaller cell, in Å, of the atoms near the change, at the minimum and then at the saddle, where like atoms are paired by nearness. The saddle needn't lie beside the minimum, so the arrows needn't show a single hop, and an atom's periodic image may be nearer to the guest than the place that is shown. A star marks CCSD(T)'s region.", "unit_cell_ang": [[3.107, 0.0, 0.0], [-1.553, 2.69, 0.0], [0.0, 0.0, 4.978]], "supercell_ang": [[0.0, 0.0, 9.957], [0.0, 10.762, 0.0], [-9.32, 5.381, 0.0]], "atoms": ["C* 0.00 0.00 0.00 → -0.25 1.28 0.14", "N* 0.00 -0.01 1.18 → -0.15 0.19 0.89", "N* -1.56 2.68 0.73 → -1.37 2.45 0.69", "Al* 0.00 0.00 -1.92 → 0.01 0.09 -1.59", "Al* -1.79 1.03 1.48 → -1.82 0.85 1.59", "Al* -1.56 2.69 -1.19 → -1.53 2.66 -1.29", "Al* 1.79 1.03 1.48 → 1.73 0.98 1.41", "N* 1.56 2.68 0.73 → 1.61 2.71 0.75", "N* -1.61 0.93 -1.86 → -1.64 0.87 -1.87", "Al* 0.00 -2.07 1.48 → -0.01 -1.84 1.34", "Al* 1.56 2.69 -1.19 → 1.55 2.66 -1.17", "N* 1.61 0.93 -1.86 → 1.64 0.90 -1.85", "N* 0.00 -1.86 -1.86 → 0.00 -1.76 -1.76", "Al* 0.00 3.59 1.32 → 0.08 3.62 1.35", "N* 0.00 3.58 -1.75 → 0.01 3.59 -1.77", "N -3.10 0.01 0.73 → -3.17 -0.03 0.74", "N -1.54 -2.70 0.73 → -1.55 -2.67 0.73", "N 3.11 0.01 0.73 → 3.11 -0.01 0.72", "N 1.55 -2.70 0.73 → 1.54 -2.66 0.72"]}, "run_times": ["r²SCAN single point, in the DFT code, 2 runs (97 atoms): 7 to 8 s each on 16 vCPUs (AMD EPYC).", "HSE06 single point, in the DFT code, 2 runs (97 atoms): 27 to 36 s each on 16 vCPUs (AMD EPYC).", "RPA+ single point on r²SCAN's orbitals, in the DFT code, 2 runs (97 atoms): 481 to 532 s each on 32 vCPUs (AMD EPYC).", "RPA+ single point on HSE06's orbitals, in the DFT code, 2 runs (97 atoms): 518 to 546 s each on 32 vCPUs (AMD EPYC).", "CCSD(T) within RPA+ single point on HSE06's orbitals, in the DFT code, 2 runs (97 atoms): 1,704 to 1,889 s each on 32 vCPUs (AMD EPYC)."]}